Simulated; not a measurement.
{"material": "Mo₀.₇₅W₀.₂₅Te₂ on PtSe₂", "family": "stacked monolayers of transition-metal dichalcogenides", "design": {"first": "PtSe2", "second": "Mo0.75W0.25Te2"}, "what": "The band offsets of one monolayer on another. The barrier for an electron is the second sheet's conduction edge less the first's, and for a hole the first's valence edge less the second's. Where a sheet's two faces are of different elements, the one named last faces the other sheet. A polar sheet's free structure may be given either way up. No sheet's stability was tested. Structures are Cartesian, in Å.", "method": "Each free sheet is relaxed in r²SCAN+rVV10 within its structure type, after a rough relaxation in PBEsol. Its band edges against the vacuum are HSE06's, with r²SCAN's shift by spin–orbit coupling. A slightly strained common cell, relaxed in r²SCAN+rVV10, adds the dipole that joining makes. It stands for a twisted or incommensurate stack, on which the spacing and binding depend. The sheets' mixing of states and screening of each other are left out, as are excitons, and an alloy is one ordered cell. All is in VASP, without spin polarisation.", "check_against_measurements": {"summary": "Five measured barriers for electrons, all between dichalcogenides of Mo, W or Pt, were missed by 0.07 eV on average, and the difference between two that share a sheet by 0.13 eV, against 0.29 for predicting no change. Three are differences of excitons' energies that neglect their binding, so are probably too small (Baranowski 2017, Catanzaro 2023, Zhao 2024), one is converted from a valence offset (Li 2021, with Goryca 2019's gaps), and the only one from tunnelling spectra was missed by 0.26 eV (Zhang 2025). No polar sheet, no sheet of Zr, Hf or Pd, and no gap or binding energy was checked.", "properties": {"barrier for electrons": {"bar": "missed, with only five measured junctions and four independent changes, where it asks for six of each (their error in a change was 0.13 eV, against 0.29 for predicting none)", "least_change_taken_as_resolved": "0.3 eV"}}, "failed": {"barrier for holes": "an error in a change of 1.12 eV, against a bar of 0.35 and 1.07 for predicting no change, mostly through three doubtful measurements among nine"}}, "warnings": ["The telluride alloy is in its prismatic form. Grown crystals with over about 8% of W are distorted semimetals instead (Rhodes et al., arXiv:1610.02480)."], "caution": "Some of these results are doubtful; see the notes after them.", "first": {"name": "PtSe2", "formula": "PtSe2", "structure_type": "octahedra, like CdI₂", "edges_against_the_facing_vacuum_eV": {"r2SCAN": {"valence": -5.928, "conduction": -4.34}, "HSE06": {"valence": -6.099, "conduction": -4.167}, "HSE06_with_spin_orbit_shift": {"valence": -5.895, "conduction": -4.154}}, "edges_in_this_cell's_zone": ["Γ", "0.49 Å⁻¹ from Γ"], "gap_eV": 1.741, "least_direct_gap_eV": 2.075, "vacuum_rise_from_far_to_facing_side_eV": 0.0, "before_relaxing": {"symbols": ["Se", "Pt", "Se"], "cell": [[3.6608, 0.0, 0.0], [-1.8304, 3.170346, 0.0], [0.0, 0.0, 16.888908]], "positions": [[-0.0, 2.113564, 7.0], [0.0, 0.0, 8.444454], [1.8304, 1.056782, 9.888908]]}, "relaxed": {"symbols": ["Se", "Pt", "Se"], "cell": [[3.688999, 0.0, 0.0], [-1.844499, 3.194767, 0.0], [0.0, 0.0, 16.65252]], "positions": [[-0.0, 2.129845, 7.0], [-0.0, 0.0, 8.32626], [1.844499, 1.064922, 9.65252]]}}, "second": {"name": "Mo0.75W0.25Te2", "formula": "Mo3WTe8", "structure_type": "trigonal prisms, with the metals ordered in a 2×2 cell", "edges_against_the_facing_vacuum_eV": {"r2SCAN": {"valence": -4.986, "conduction": -3.826}, "HSE06": {"valence": -5.167, "conduction": -3.675}, "HSE06_with_spin_orbit_shift": {"valence": -5.002, "conduction": -3.675}}, "edges_in_this_cell's_zone": ["K", "K"], "gap_eV": 1.328, "least_direct_gap_eV": 1.328, "vacuum_rise_from_far_to_facing_side_eV": 0.0, "before_relaxing": {"symbols": ["Te", "Mo", "Te", "Te", "Mo", "Te", "Te", "Mo", "Te", "Te", "W", "Te"], "cell": [[7.1788, 0.0, 0.0], [-3.5894, 6.217023, 0.0], [0.0, 0.0, 17.58497]], "positions": [[0.0, 2.072341, 7.0], [0.0, 0.0, 8.792485], [0.0, 2.072341, 10.58497], [-1.7947, 5.180853, 7.0], [-1.7947, 3.108512, 8.792485], [-1.7947, 5.180853, 10.58497], [3.5894, 2.072341, 7.0], [3.5894, 0.0, 8.792485], [3.5894, 2.072341, 10.58497], [1.7947, 5.180853, 7.0], [1.7947, 3.108512, 8.792485], [1.7947, 5.180853, 10.58497]]}, "relaxed": {"symbols": ["Te", "Mo", "Te", "Te", "Mo", "Te", "Te", "Mo", "Te", "Te", "W", "Te"], "cell": [[7.085791, 0.0, 0.0], [-3.542896, 6.136475, 0.0], [0.0, 0.0, 17.594649]], "positions": [[-0.000804, 2.045028, 7.001864], [-3.540286, 6.134969, 8.797324], [-0.000804, 2.045028, 10.592785], [-1.771448, 5.113729, 7.0], [-1.771448, 3.071251, 8.797324], [-1.771448, 5.113729, 10.594649], [3.543699, 2.045028, 7.001864], [-0.00261, 6.134969, 8.797324], [3.543699, 2.045028, 10.592785], [1.771448, 5.114657, 7.001864], [1.771448, 3.068238, 8.797324], [1.771448, 5.114657, 10.592785]]}}, "alignment": "type II, with electrons in PtSe₂ and holes in Mo₀.₇₅W₀.₂₅Te₂, 1.04 eV apart", "barriers_from_first_into_second_eV": {"electron": 0.289, "hole": -0.703}, "stack": {"principal_strains": [[0.0082, 0.0082], [-0.008, -0.008]], "spacing_A": 3.656, "rigid_binding_meV_per_A2": 16.16, "rise_of_second_sheet_by_the_dipole_eV": -0.19, "before_relaxing": {"symbols": ["Se", "Pt", "Se", "Se", "Pt", "Se", "Se", "Pt", "Se", "Se", "Pt", "Se", "Se", "Pt", "Se", "Se", "Pt", "Se", "Se", "Pt", "Se", "Se", "Pt", "Se", "Se", "Pt", "Se", "Se", "Pt", "Se", "Se", "Pt", "Se", "Se", "Pt", "Se", "Se", "Pt", "Se", "Se", "Pt", "Se", "Se", "Pt", "Se", "Se", "Pt", "Se", "Se", "Pt", "Se", "Se", "Pt", "Se", "Se", "Pt", "Se", "Se", "Pt", "Se", "Se", "Pt", "Se", "Se", "Pt", "Se", "Se", "Pt", "Se", "Se", "Pt", "Se", "Se", "Pt", "Se", "Te", "Mo", "Te", "Te", "Mo", "Te", "Te", "Mo", "Te", "Te", "W", "Te", "Te", "Mo", "Te", "Te", "Mo", "Te", "Te", "Mo", "Te", "Te", "W", "Te", "Te", "Mo", "Te", "Te", "Mo", "Te", "Te", "Mo", "Te", "Te", "W", "Te", "Te", "Mo", "Te", "Te", "Mo", "Te", "Te", "Mo", "Te", "Te", "W", "Te", "Te", "Mo", "Te", "Te", "Mo", "Te", "Te", "Mo", "Te", "Te", "W", "Te", "Te", "Mo", "Te", "Te", "Mo", "Te", "Te", "Mo", "Te", "Te", "W", "Te", "Te", "Mo", "Te", "Te", "Mo", "Te", "Te", "Mo", "Te", "Te", "W", "Te"], "cell": [[18.596732, 0.0, 0.0], [-9.298365, 16.105243, 0.0], [0.0, 0.0, 23.676169]], "positions": [[-0.0, 2.147366, 7.0], [0.0, 0.0, 8.32626], [1.859673, 1.073683, 9.65252], [-1.859673, 5.368415, 7.0], [-1.859673, 3.221049, 8.32626], [-0.0, 4.294731, 9.65252], [-3.719346, 8.589463, 7.0], [-3.719346, 6.442097, 8.32626], [-1.859673, 7.51578, 9.65252], [-5.579019, 11.810512, 7.0], [-5.579019, 9.663146, 8.32626], [-3.719346, 10.736828, 9.65252], [-7.438692, 15.03156, 7.0], [-7.438692, 12.884194, 8.32626], [-5.579019, 13.957877, 9.65252], [3.719346, 2.147366, 7.0], [3.719346, 0.0, 8.32626], [5.579019, 1.073683, 9.65252], [1.859673, 5.368415, 7.0], [1.859673, 3.221049, 8.32626], [3.719346, 4.294731, 9.65252], [0.0, 8.589463, 7.0], [0.0, 6.442097, 8.32626], [1.859673, 7.51578, 9.65252], [-1.859673, 11.810512, 7.0], [-1.859672, 9.663146, 8.32626], [0.0, 10.736828, 9.65252], [-3.719346, 15.03156, 7.0], [-3.719345, 12.884194, 8.32626], [-1.859673, 13.957877, 9.65252], [7.438692, 2.147366, 7.0], [7.438693, 0.0, 8.32626], [9.298365, 1.073683, 9.65252], [5.57902, 5.368415, 7.0], [5.57902, 3.221049, 8.32626], [7.438692, 4.294731, 9.65252], [3.719347, 8.589463, 7.0], [3.719347, 6.442097, 8.32626], [5.579019, 7.51578, 9.65252], [1.859674, 11.810512, 7.0], [1.859674, 9.663146, 8.32626], [3.719346, 10.736828, 9.65252], [1e-06, 15.03156, 7.0], [1e-06, 12.884194, 8.32626], [1.859673, 13.957877, 9.65252], [11.158039, 2.147366, 7.0], [11.158039, 0.0, 8.32626], [13.017712, 1.073683, 9.65252], [9.298366, 5.368415, 7.0], [9.298366, 3.221049, 8.32626], [11.158039, 4.294731, 9.65252], [7.438693, 8.589463, 7.0], [7.438693, 6.442097, 8.32626], [9.298366, 7.51578, 9.65252], [5.57902, 11.810512, 7.0], [5.57902, 9.663146, 8.32626], [7.438693, 10.736828, 9.65252], [3.719347, 15.03156, 7.0], [3.719347, 12.884194, 8.32626], [5.57902, 13.957877, 9.65252], [14.877385, 2.147366, 7.0], [14.877385, 0.0, 8.32626], [16.737058, 1.073683, 9.65252], [13.017712, 5.368415, 7.0], [13.017712, 3.221049, 8.32626], [14.877385, 4.294731, 9.65252], [11.158039, 8.589463, 7.0], [11.158039, 6.442097, 8.32626], [13.017712, 7.51578, 9.65252], [9.298366, 11.810512, 7.0], [9.298366, 9.663146, 8.32626], [11.158039, 10.736828, 9.65252], [7.438693, 15.03156, 7.0], [7.438694, 12.884194, 8.32626], [9.298366, 13.957877, 9.65252], [12.265946, 3.237491, 16.674305], [2.965698, 13.977318, 14.878845], [12.265946, 3.237491, 13.083384], [2.302508, 15.891785, 16.676169], [12.927254, 1.318115, 14.878845], [2.302508, 15.891785, 13.08152], [9.608065, 5.539284, 16.674305], [0.312936, 16.274678, 14.878845], [9.608065, 5.539284, 13.083384], [8.943594, 2.086596, 16.674305], [10.272534, 3.621123, 14.878845], [8.943594, 2.086596, 13.083384], [6.952594, 7.838989, 16.674305], [6.950711, 2.473573, 14.878845], [6.952594, 7.838989, 13.083384], [6.287521, 4.38804, 16.676169], [7.613902, 5.919613, 14.878845], [6.287521, 4.38804, 13.08152], [4.294713, 10.140782, 16.674305], [4.297949, 4.770933, 14.878845], [4.294713, 10.140782, 13.083384], [3.630242, 6.688094, 16.674305], [4.959183, 8.222621, 14.878845], [3.630242, 6.688094, 13.083384], [5.624256, 0.936742, 16.674305], [-3.675992, 11.676569, 14.878845], [5.624256, 0.936742, 13.083384], [-4.339182, 13.591036, 16.676169], [-3.012801, 15.122609, 14.878845], [-4.339182, 13.591036, 13.08152], [2.966375, 3.238535, 16.674305], [-6.328754, 13.973929, 14.878845], [2.966375, 3.238535, 13.083384], [-6.996461, 15.89109, 16.674305], [3.630844, 1.320374, 14.878845], [-6.996461, 15.89109, 13.083384], [1.639243, 12.440487, 16.674305], [1.637359, 7.075071, 14.878845], [1.639243, 12.440487, 13.083384], [0.97417, 8.989538, 16.676169], [2.300551, 10.521111, 14.878845], [0.97417, 8.989538, 13.08152], [-1.018638, 14.74228, 16.674305], [-1.015403, 9.372431, 14.878845], [-1.018638, 14.74228, 13.083384], [-1.683109, 11.289592, 16.674305], [-0.354169, 12.824119, 14.878845], [-1.683109, 11.289592, 13.083384], [0.310904, 5.53824, 16.674305], [0.309021, 0.172824, 14.878845], [0.310904, 5.53824, 13.083384], [-0.354169, 2.087291, 16.676169], [0.972212, 3.618864, 14.878845], [-0.354169, 2.087291, 13.08152], [-2.346977, 7.840033, 16.674305], [16.252991, 2.470184, 14.878845], [-2.346977, 7.840033, 13.083384], [15.585284, 4.387345, 16.674305], [-1.682507, 5.921872, 14.878845], [15.585284, 4.387345, 13.083384], [8.280933, 14.741236, 16.674305], [8.279049, 9.37582, 14.878845], [8.280933, 14.741236, 13.083384], [7.61586, 11.290287, 16.676169], [8.942241, 12.82186, 14.878845], [7.61586, 11.290287, 13.08152], [14.921416, 0.937786, 16.674305], [5.626287, 11.67318, 14.878845], [14.921416, 0.937786, 13.083384], [4.958581, 13.590341, 16.674305], [6.287521, 15.124868, 14.878845], [4.958581, 13.590341, 13.083384], [-5.002447, 10.139738, 16.674305], [13.592401, 4.774322, 14.878845], [-5.002447, 10.139738, 13.083384], [12.929211, 6.688789, 16.676169], [14.255592, 8.220362, 14.878845], [12.929211, 6.688789, 13.08152], [10.936403, 12.441531, 16.674305], [10.939639, 7.071682, 14.878845], [10.936403, 12.441531, 13.083384], [10.271932, 8.988843, 16.674305], [11.600873, 10.52337, 14.878845], [10.271932, 8.988843, 13.083384]]}, "relaxed": {"symbols": ["Se", "Pt", "Se", "Se", "Pt", "Se", "Se", "Pt", "Se", "Se", "Pt", "Se", "Se", "Pt", "Se", "Se", "Pt", "Se", "Se", "Pt", "Se", "Se", "Pt", "Se", "Se", "Pt", "Se", "Se", "Pt", "Se", "Se", "Pt", "Se", "Se", "Pt", "Se", "Se", "Pt", "Se", "Se", "Pt", "Se", "Se", "Pt", "Se", "Se", "Pt", "Se", "Se", "Pt", "Se", "Se", "Pt", "Se", "Se", "Pt", "Se", "Se", "Pt", "Se", "Se", "Pt", "Se", "Se", "Pt", "Se", "Se", "Pt", "Se", "Se", "Pt", "Se", "Se", "Pt", "Se", "Te", "Mo", "Te", "Te", "Mo", "Te", "Te", "Mo", "Te", "Te", "W", "Te", "Te", "Mo", "Te", "Te", "Mo", "Te", "Te", "Mo", "Te", "Te", "W", "Te", "Te", "Mo", "Te", "Te", "Mo", "Te", "Te", "Mo", "Te", "Te", "W", "Te", "Te", "Mo", "Te", "Te", "Mo", "Te", "Te", "Mo", "Te", "Te", "W", "Te", "Te", "Mo", "Te", "Te", "Mo", "Te", "Te", "Mo", "Te", "Te", "W", "Te", "Te", "Mo", "Te", "Te", "Mo", "Te", "Te", "Mo", "Te", "Te", "W", "Te", "Te", "Mo", "Te", "Te", "Mo", "Te", "Te", "Mo", "Te", "Te", "W", "Te"], "cell": [[18.596732, 0.0, 0.0], [-9.298365, 16.105243, 0.0], [0.0, 0.0, 23.898722]], "positions": [[0.000259, 2.147764, 7.00348], [-0.000412, 0.000397, 8.316456], [1.859417, 1.077671, 9.627638], [-1.859405, 5.368325, 7.002391], [-1.859444, 3.22119, 8.315592], [-0.000227, 4.292485, 9.62678], [-3.71935, 8.589826, 7.0025], [14.876961, 6.442198, 8.313156], [-1.85479, 7.512893, 9.619986], [-5.57898, 11.811116, 7.0], [-5.579165, 9.663264, 8.314286], [-3.718459, 10.73857, 9.628007], [-7.439129, 15.030821, 7.002172], [11.158273, 12.883257, 8.314168], [-5.58341, 13.957384, 9.627106], [3.720059, 2.147752, 7.002719], [3.719117, -0.000362, 8.313927], [5.578328, 1.075637, 9.617281], [1.860177, 5.368143, 7.000429], [1.860268, 3.2213, 8.315644], [3.721499, 4.299265, 9.627505], [-0.000504, 8.588421, 7.002138], [0.000601, 6.442039, 8.314095], [1.860712, 7.513486, 9.629773], [-1.860207, 11.811269, 7.003062], [-1.859491, 9.664176, 8.315547], [0.002019, 10.736124, 9.629233], [-3.719761, 15.031584, 7.002133], [-3.71887, 12.884123, 8.315109], [-1.86407, 13.954531, 9.626047], [7.438507, 2.146771, 7.002521], [7.439798, -0.000549, 8.313814], [9.301711, 1.068797, 9.625072], [5.578736, 5.369417, 7.001585], [5.579239, 3.222367, 8.313748], [7.442819, 4.293471, 9.626021], [3.718599, 8.589241, 7.00116], [3.719413, 6.442556, 8.314422], [5.573919, 7.514741, 9.627923], [1.860074, 11.810547, 7.003122], [1.858841, 9.662963, 8.315505], [3.715367, 10.73992, 9.622441], [0.00061, 15.031398, 7.002456], [0.000205, 12.883771, 8.317049], [1.860237, 13.961769, 9.628762], [11.157772, 2.146405, 7.000477], [11.158129, -0.000359, 8.31468], [13.016633, 1.074705, 9.630254], [9.29803, 5.368231, 7.004235], [9.298307, 3.221076, 8.315354], [11.157876, 4.294464, 9.628592], [7.438466, 8.590042, 7.002908], [7.43882, 6.442505, 8.316523], [9.297426, 7.516335, 9.629524], [5.578698, 11.810597, 7.002529], [5.579001, 9.662244, 8.31383], [7.437733, 10.732251, 9.620209], [3.719911, 15.031765, 7.000869], [3.718293, 12.884032, 8.31446], [5.582955, 13.961327, 9.621238], [14.876465, 2.148445, 7.001851], [14.876713, 0.001089, 8.314641], [16.735598, 1.072823, 9.629224], [13.017575, 5.368324, 7.002403], [13.016532, 3.220908, 8.314224], [14.870944, 4.292975, 9.621714], [11.159108, 8.589565, 7.002141], [11.15733, 6.441802, 8.316143], [13.018459, 7.522503, 9.622505], [9.298518, 11.809183, 7.001638], [9.299326, 9.66181, 8.315277], [11.159286, 10.736736, 9.62982], [7.438148, 15.031581, 7.00289], [7.438581, 12.883903, 8.313472], [9.302605, 13.953943, 9.62674], [12.267165, 3.237274, 16.896477], [2.963398, 13.977414, 15.090016], [12.269802, 3.234034, 13.278764], [2.302454, 15.8917, 16.898371], [12.927156, 1.317143, 15.089455], [2.30229, 15.892823, 13.274813], [9.608033, 5.540549, 16.895868], [9.61208, 0.171059, 15.090052], [9.607587, 5.53937, 13.277844], [8.942935, 2.08628, 16.896713], [10.273957, 3.622073, 15.088603], [8.941738, 2.090065, 13.283831], [6.953827, 7.838464, 16.896168], [6.950272, 2.475176, 15.091779], [6.95615, 7.839787, 13.280513], [6.287533, 4.388325, 16.898495], [7.613817, 5.918991, 15.088382], [6.281684, 4.388529, 13.280883], [4.294261, 10.14198, 16.896863], [4.296405, 4.770396, 15.08986], [4.297961, 10.137552, 13.286908], [3.628951, 6.686847, 16.896462], [4.958932, 8.220591, 15.089268], [3.629271, 6.686193, 13.276239], [5.625529, 0.936312, 16.896977], [-3.676159, 11.675584, 15.08924], [5.626119, 0.935062, 13.293305], [-4.338715, 13.590902, 16.898163], [-3.011635, 15.12126, 15.09133], [-4.335727, 13.589055, 13.278912], [2.965569, 3.239778, 16.896502], [-6.327124, 13.973275, 15.089545], [2.963898, 3.237242, 13.28136], [-6.997245, 15.890023, 16.896359], [3.630122, 1.319929, 15.090507], [-6.994778, 15.885793, 13.280774], [1.640431, 12.440261, 16.896474], [1.638005, 7.076673, 15.089464], [1.641105, 12.437993, 13.27948], [0.974264, 8.98955, 16.898108], [2.300552, 10.520517, 15.089424], [0.974542, 8.989154, 13.276431], [-1.019224, 14.74328, 16.896593], [-1.014864, 9.373656, 15.089577], [-1.015422, 14.74766, 13.283256], [-1.683993, 11.288782, 16.896293], [-0.353817, 12.82398, 15.088232], [-1.685984, 11.289289, 13.278595], [0.312493, 5.53819, 16.896138], [0.309221, 0.173567, 15.088296], [0.313975, 5.543049, 13.281045], [-0.35404, 2.087462, 16.898313], [0.971071, 3.619133, 15.089], [-0.353013, 2.088694, 13.276242], [-2.347431, 7.841337, 16.897006], [16.254344, 2.468859, 15.089501], [-2.351184, 7.843398, 13.289982], [15.584815, 4.386559, 16.896869], [-1.681598, 5.923343, 15.091219], [15.589359, 4.387328, 13.288398], [8.281791, 14.741094, 16.89652], [8.279698, 9.376262, 15.089957], [8.278372, 14.742708, 13.281669], [7.615892, 11.29046, 16.898722], [8.942958, 12.823862, 15.090662], [7.617619, 11.295004, 13.288367], [14.921141, 0.938683, 16.896179], [5.626402, 11.672738, 15.092433], [14.919252, 0.938377, 13.278002], [4.957933, 13.589489, 16.896517], [6.286799, 15.124778, 15.089506], [4.953117, 13.587261, 13.288382], [-5.001343, 10.139811, 16.896657], [13.593048, 4.772936, 15.091077], [-5.005492, 10.13843, 13.279575], [12.928659, 6.688468, 16.898614], [-4.34315, 8.21997, 15.091624], [12.929055, 6.683566, 13.285238], [10.936158, 12.442774, 16.896252], [10.938855, 7.071508, 15.08881], [10.937172, 12.444309, 13.277204], [10.271154, 8.98772, 16.896035], [11.600487, 10.523601, 15.088407], [10.27254, 8.989912, 13.278307]]}}, "notes_on_the_results": {"warnings": ["One barrier is too near zero for this method to settle the type of alignment."]}, "run_times": ["r²SCAN+rVV10 relaxation of a free sheet in VASP, on 9×9 k-points (3 atoms): 258 s on 16 vCPUs (Intel Xeon).", "r²SCAN and HSE06 bands of a free sheet in VASP, on 12×12 k-points (3 atoms): 101 s on 16 vCPUs (AMD EPYC).", "r²SCAN bands of a free sheet with spin–orbit coupling in VASP, on 24×24 k-points (3 atoms): 111 s on 16 vCPUs (AMD EPYC).", "r²SCAN+rVV10 relaxation of a free sheet in VASP, on 5×5 k-points (12 atoms): 1,678 s on 16 vCPUs (AMD EPYC).", "r²SCAN and HSE06 bands of a free sheet in VASP, on 6×6 k-points (12 atoms): 240 s on 60 vCPUs (AMD EPYC).", "r²SCAN bands of a free sheet with spin–orbit coupling in VASP, on 6×6 k-points (12 atoms): 184 s on 60 vCPUs (Intel Xeon).", "r²SCAN+rVV10 search for the stack's spacing in VASP, on 2×2 k-points (159 atoms): 6,724 s on 60 vCPUs (AMD EPYC).", "r²SCAN+rVV10 relaxation of the stack in VASP, on 2×2 k-points (159 atoms): 4,195 s on 60 vCPUs (Intel Xeon).", "r²SCAN+rVV10 energy and dipole of the stack in VASP, on 2×2 k-points (159 atoms): 4,782 s on 60 vCPUs (AMD EPYC).", "r²SCAN+rVV10 energy and dipole of the stack's lower sheet in VASP, on 2×2 k-points (75 atoms): 1,768 s on 60 vCPUs (AMD EPYC).", "r²SCAN+rVV10 energy and dipole of the stack's upper sheet in VASP, on 2×2 k-points (84 atoms): 1,968 s on 60 vCPUs (Intel Xeon)."]}